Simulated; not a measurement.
{"formula": "Ti5WSn2", "space_group": "I4/mmm", "property": "orbital make-up of the electronic states", "method": {"name": "r²SCAN, with Löwdin's projections of the states", "program": "our DFT code", "known_error": "In our tests on 61 crystals, our DFT code and VASP agreed within 0.05 eV on a centre and 1 point on a share nine times in ten, but another choice of orbitals often changes a share by 10 to 60% of itself, and typically moves a centre by 0.1 eV, or by 0.3 for an early metal's d and 0.7 for a metal's p."}, "notes": ["Our DFT code projects the states on free atoms' orbitals, made orthogonal by Löwdin's method, and our own script averages over energy, so counts and shares are approximate.", "The values leave out spin–orbit coupling."], "caution": "The crystal's structure or ground state is in some doubt; see the notes after the results.", "values": {"filled_shells": null, "shares_at_the_fermi_level_percent": null}, "structure": {"cell": {"a": 4.797, "c": 12.205}, "sites": [["Ti", "2a", 0, 0, 0], ["Ti", "8g", 0, 0.5, 0.1158], ["W", "2b", 0, 0, 0.5], ["Sn", "4e", 0, 0, 0.2498]], "relaxed_in": "r²SCAN", "starting_structure": "a calculated one from the Alexandria database"}, "ground_state": {"method": "r²SCAN", "program": "our DFT code", "energy_above_hull_meV_per_atom": 67, "magnetic_order": "ferromagnetic", "kind_of_order_is_decided_in_this_method": false}, "notes_on_the_results": {"notes": ["A run for this analysis departs from the ground state's: a moment differs by 0.25 μB. So one of the two isn't converged, or they are in different states. For that reason its figures, which follow, don't count as the crystal's values. Filled states per atom, of the shells that this analysis covers, with their centre, and in brackets their mean energies around the 10% and the 90% mark: Ti 3d, 3.0 electrons at −1.37 eV (−3.53 to −0.24); W 5d, 5.2 electrons at −1.76 eV (−3.18 to −0.85); Sn 5s, 1.4 electrons at −8.20 eV (−9.96 to −4.42); Sn 5p, 3.1 electrons at −3.26 eV (−6.12 to −0.94). Energies are from the Fermi level, and states are counted down to −17 eV. A shell may have gaps between its marks, and a little weight in a distant band can pull either one far out.", "A run for this analysis departs from the ground state's: a moment differs by 0.25 μB. So one of the two isn't converged, or they are in different states. For that reason its figures, which follow, don't count as the crystal's values. States at the Fermi level, per eV and per atom of each element: Ti 3d 1.104, W 5d 0.266, Sn 5s 0.013 and Sn 5p 0.169. So the states there are 85% Ti 3d, 4% W 5d, 5% Sn 5p and 5% in other orbitals. All the states, of both spins, per eV and atom: 0.809 at the Fermi level. Below it they average 0.903 over 0.3 eV and 1.142 over 1.5 eV, and above it 0.733 and 0.898. Within 1.5 eV of the Fermi level, and averaged over about 0.1 eV, that density is highest (1.53) at −1.00 eV, and stays above half of that from −1.48 to +0.08 eV. It is lowest (0.57) at +0.75 eV.", "The remaining notes are on the crystal's structure and ground state.", "The magnetic order is undecided, since the lowest states are too close to rank with confidence. DFT often gives a metal weak moments that the real one lacks, so this one's may not be real."]}, "run_times": {"this_property": ["Our DFT code, r²SCAN single point with density of states, 4 runs (8 atoms, 15×15×15 k-mesh for the density of states, spin-polarised): from 42 s (8×8×8 k-mesh) to 2.2 min (12×12×12 k-mesh) on 16 vCPUs (AMD EPYC), summing to 5.7 min."]}}